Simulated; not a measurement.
{"formula": "C10H8Cu2N8", "space_group": "P2_1/c", "property": "electric field gradients and quadrupole couplings", "method": {"name": "r²SCAN+rVV10", "program": "dft", "known_error": "In our tests on 74 crystals, 83 quadrupole couplings of various elements lay typically 10% from the measured ones, and within 25% four times in five, though small ones can be far off."}, "notes": ["The gradients are for atoms at rest. Vzz is the tensor's principal value of largest size. A coupling is the size of eQVzz/h, for the isotope's tabulated quadrupole moment Q (Stone, IAEA, INDC(NDS)-0833, 2021). A site's number counts its element's sites in the structure's order.", "Our tests had no ²H, and no ¹⁴N in a molecule. Where water or a CH₃, NH₃ or NH₄ group turns, a measured coupling is an average, and can be far smaller.", "The remaining notes are on the crystal's structure and ground state.", "r²SCAN makes azides too stable beside N₂. So an azide can seem stable though the real one would release energy by giving off N₂."], "caution": "Some of these results are doubtful; see the notes after them.", "structure": {"cell": {"a": 8.8, "b": 7.762, "c": 10.03, "beta": 124.87}, "sites": [["Cu", "4e", 0.0478, 0.1405, 0.1107], ["C", "4e", 0.2551, 0.0633, 0.6232], ["C", "4e", 0.3238, 0.1851, 0.0475], ["C", "4e", 0.3563, 0.5328, 0.0837], ["C", "4e", 0.427, 0.228, 0.5053], ["C", "4e", 0.4461, 0.0486, 0.5223], ["N", "4e", 0.0968, 0.6884, 0.3084], ["N", "4e", 0.1131, 0.7102, 0.7307], ["N", "4e", 0.1347, 0.614, 0.6512], ["N", "4e", 0.2375, 0.2354, 0.6059], ["H", "4e", 0.1857, 0.0027, 0.6719], ["H", "4e", 0.3058, 0.0464, 0.0334], ["H", "4e", 0.3614, 0.6706, 0.1009], ["H", "4e", 0.4925, 0.1982, 0.9598]], "relaxed_in": "r²SCAN+rVV10", "starting_structure": "a measured one from the Crystallography Open Database"}, "values": {"sites": {"Cu": {"Vzz_1e21_V_per_m2": 6.01, "asymmetry": 0.99, "isotope": "63Cu", "quadrupole_coupling_size_MHz": 32.0, "highest_NQR_line_MHz": 18.4}, "C1": {"Vzz_1e21_V_per_m2": 2.85, "asymmetry": 0.89}, "C2": {"Vzz_1e21_V_per_m2": 2.79, "asymmetry": 0.89}, "C3": {"Vzz_1e21_V_per_m2": 2.97, "asymmetry": 0.07}, "C4": {"Vzz_1e21_V_per_m2": 2.81, "asymmetry": 0.12}, "C5": {"Vzz_1e21_V_per_m2": 3.14, "asymmetry": 0.32}, "N1": {"Vzz_1e21_V_per_m2": 4.45, "asymmetry": 0.12, "isotope": "14N", "quadrupole_coupling_size_MHz": 2.2, "highest_NQR_line_MHz": 1.72}, "N2": {"Vzz_1e21_V_per_m2": 0.41, "asymmetry": 0.64, "isotope": "14N", "quadrupole_coupling_size_MHz": 0.202, "highest_NQR_line_MHz": 0.184}, "N3": {"Vzz_1e21_V_per_m2": 5.12, "asymmetry": 0.11, "isotope": "14N", "quadrupole_coupling_size_MHz": 2.53, "highest_NQR_line_MHz": 1.97}, "N4": {"Vzz_1e21_V_per_m2": -6.68, "asymmetry": 0.19, "isotope": "14N", "quadrupole_coupling_size_MHz": 3.3, "highest_NQR_line_MHz": 2.63}, "H1": {"Vzz_1e21_V_per_m2": 2.75, "asymmetry": 0.08, "isotope": "2H", "quadrupole_coupling_size_MHz": 0.19, "highest_NQR_line_MHz": 0.146}, "H2": {"Vzz_1e21_V_per_m2": 2.77, "asymmetry": 0.09, "isotope": "2H", "quadrupole_coupling_size_MHz": 0.191, "highest_NQR_line_MHz": 0.148}, "H3": {"Vzz_1e21_V_per_m2": 2.89, "asymmetry": 0.08, "isotope": "2H", "quadrupole_coupling_size_MHz": 0.2, "highest_NQR_line_MHz": 0.154}, "H4": {"Vzz_1e21_V_per_m2": 2.92, "asymmetry": 0.08, "isotope": "2H", "quadrupole_coupling_size_MHz": 0.202, "highest_NQR_line_MHz": 0.155}}}, "ground_state": {"method": "r²SCAN+rVV10", "program": "dft", "energy_above_hull_meV_per_atom": 318, "magnetic_order": "none"}, "notes_on_the_results": {"notes": ["By Löwdin's projections, Cu's d orbitals hold 9.69 electrons, and dxy + dx²−y² − (dxz + dyz)/2 − dz² is −0.01, with z along the axis of Vzz. These counts move charge from anions to cations, so they compare only between sites with like neighbours, and to about 0.03 electron. A positive imbalance makes Vzz more positive, but uneven p orbitals, which aren't counted, often outweigh it.", "Where the asymmetry is near 1, Vzz's sign and axis say little.", "The remaining notes are on the crystal's structure and ground state.", "Its volume ends 8% smaller than in the measured structure from which it began.", "At its size, the gap in r²SCAN+rVV10 is typically 20 to 40% too narrow, by our tests, and can be under half the real one."]}, "run_times": {"this_property": ["r²SCAN+rVV10 single point with electric field gradients (56 atoms, 72 k-points): 25 s on 16 vCPUs (AMD EPYC).", "r²SCAN+rVV10 single point (56 atoms, 72 k-points): 47 s on 16 vCPUs (AMD EPYC).", "Together these used 19 vCPU-minutes."]}}